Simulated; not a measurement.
{"material": "amorphous Zr₈₅Hf₁₅ oxide", "nominal_atomic_percent": {"Hf": 5.0, "O": 66.67, "Zr": 28.33}, "how_its_cells_were_made": "The learned potential PET-MAD-S 1.6 cooled 6 melts of about 99 atoms (starting temperature 3600 to 4000 K) at 78 to 240 K/ps, with its pressure corrected to DFT's, to 45% of their starting temperature, and then to 300 K in a few ps. VASP, in r²SCAN+rVV10 without spin, then relaxed each glass's atoms and volume at 0 K. Springs kept the hot anions from pairing. So fast a quench leaves more disorder than a real glass has, and the composition may really crystallise or unmix.", "cell": "Number 5 of 6. One cell's values scatter about the glass's.", "atoms_in_the_cell": {"Hf": 5, "O": 66, "Zr": 28}, "structure": {"method": "A learned potential's quench, last relaxed in r²SCAN+rVV10 by our DFT code.", "cubic_cell_side_angstrom": 10.71, "positions_angstrom": {"Hf": [[6.65, 9.29, 4.09], [1.42, 4.79, 1.28], [10.0, 4.6, 6.5], [4.19, 2.85, 10.1], [6.83, 0.76, 10.07]], "O": [[5.02, 8.9, 2.72], [0.42, 7.79, 9.45], [9.68, 0.91, 3.66], [6.86, 5.48, 4.75], [7.09, 0.2, 2.97], [10.7, 2.24, 9.91], [8.07, 4.95, 7.0], [7.59, 3.82, 1.71], [7.5, 2.68, 4.1], [9.53, 10.33, 8.67], [8.03, 2.27, 9.38], [5.65, 5.15, 7.68], [7.74, 9.83, 0.14], [5.03, 7.17, 5.42], [4.3, 10.24, 7.51], [5.41, 7.73, 7.95], [0.75, 6.16, 2.68], [10.11, 7.87, 1.05], [5.25, 7.1, 10.5], [4.69, 1.16, 3.19], [10.67, 8.95, 3.77], [5.46, 4.46, 10.25], [3.27, 1.04, 10.49], [5.1, 9.97, 5.22], [2.14, 1.21, 2.64], [2.5, 3.26, 0.5], [2.44, 8.99, 1.95], [8.19, 1.46, 1.06], [2.66, 9.81, 4.92], [3.04, 6.78, 7.71], [5.23, 10.01, 10.08], [5.53, 6.3, 2.18], [5.43, 1.99, 8.62], [10.35, 5.77, 8.13], [7.75, 7.17, 10.71], [3.37, 4.06, 8.59], [4.3, 2.17, 5.89], [0.03, 2.92, 1.66], [7.58, 8.19, 5.59], [1.24, 10.57, 9.78], [1.81, 7.45, 5.53], [6.94, 10.32, 8.19], [5.09, 3.71, 3.07], [8.13, 4.76, 9.84], [3.26, 6.56, 3.27], [7.17, 2.31, 6.72], [8.37, 6.0, 2.32], [0.07, 10.63, 1.26], [2.01, 9.17, 7.47], [2.81, 6.0, 0.47], [1.93, 3.94, 3.13], [1.77, 2.29, 5.11], [1.31, 4.81, 6.35], [3.51, 4.56, 5.08], [10.18, 0.2, 6.24], [9.87, 2.66, 7.12], [7.53, 0.0, 5.63], [10.28, 8.25, 6.64], [9.8, 5.86, 4.74], [9.86, 3.39, 4.66], [8.04, 7.7, 8.2], [2.03, 1.61, 7.85], [10.44, 5.03, 0.2], [8.17, 8.66, 2.88], [5.64, 1.93, 0.56], [2.94, 8.51, 10.29]], "Zr": [[1.39, 1.45, 0.53], [9.53, 6.57, 9.91], [0.49, 2.19, 3.52], [8.74, 1.68, 5.47], [3.54, 10.19, 3.2], [5.72, 0.76, 6.69], [3.27, 10.16, 9.22], [6.99, 3.67, 8.25], [0.07, 1.06, 8.22], [1.78, 5.73, 4.43], [8.83, 10.34, 1.88], [6.47, 2.07, 2.43], [9.12, 3.2, 0.18], [8.28, 4.55, 3.72], [6.57, 8.51, 9.59], [9.76, 7.3, 3.04], [3.88, 7.49, 1.4], [3.54, 2.68, 3.91], [0.98, 8.94, 0.39], [2.72, 3.16, 6.83], [6.78, 6.66, 6.64], [4.94, 5.62, 4.01], [8.61, 9.45, 7.13], [6.78, 5.61, 0.78], [4.32, 5.98, 8.97], [3.79, 8.58, 6.39], [0.74, 9.42, 5.46], [1.08, 7.19, 7.61]]}}, "density": {"method": "The volume that VASP's r²SCAN+rVV10 gave after the learned potential's quench.", "known_error": "It was 4% from the measured density (root mean square) in 45 oxide glasses and dense films.", "g_per_cm3": 6.09}, "thermal_conductivity": {"method": "Calculated by the harmonic theory of Allen and Feldman, in r²SCAN+rVV10 without spin, by our plane-wave PAW DFT code. That relaxed the cell's atoms again at its volume, to 0.003 eV/Å, and found its force constants by perturbation theory, at 500 eV and Γ. They were interpolated to 4×4×4 wavevectors, with the long-ranged forces of the Born charges. A mode's diffusivity sums its couplings to the others by the heat flux, and we gave that sum's delta function a Gaussian's standard deviation of 1.1 meV, which is four spacings of the lower half of the modes. The modes have Bose–Einstein statistics, and the structure is frozen at every temperature. Anharmonicity, the long free paths of sound waves, any electrons' heat and a film's interfaces are left out.", "known_error": "It usually reads low, and it failed its check on films. For about 55 bulk oxide glasses at room temperature, it gave a median 0.8 of the measured value, and 0.65 to 1.1 for eight in ten. About a quarter of those were measured as diffusivities, which we multiplied by our own heat capacities. For 19 oxide and nitride films the median was 0.8 too, but that range was 0.5 to 1.6, and it predicted the changes between one laboratory's films no better than assuming none. In–Zn and In–Ga–Zn oxides read 0.45 to 0.75, and no oxide of Hf or Zr could be checked. Other temperatures are nearly unchecked, and the cold values can be much lower still, as Si₃N₄'s was at 100 K.", "cautions": ["Some of these results are doubtful; see the notes after them."], "at_300_k_w_per_m_k": 1.02, "along_x_y_and_z_at_300_k_w_per_m_k": [1.08, 1.04, 0.957], "by_temperature_w_per_m_k": {"100 K": 0.487, "150 K": 0.699, "200 K": 0.849, "250 K": 0.953, "300 K": 1.02, "400 K": 1.11, "500 K": 1.16, "600 K": 1.19}, "notes_on_the_results": {"cautions": ["In this cell, the Bragg reflections are near or over our limit for a glass, so there may be some crystalline order."]}}, "dielectric_response": {"method": "Perturbation theory in r²SCAN+rVV10 by our DFT code, on a shifted 2×2×2 mesh, with the ions' part from the harmonic modes at Γ. One soft mode can dominate that part in a cell.", "known_error": "These weren't themselves checked against measurements. In 356 oxide cells both constants were a median 2% above those of a method in VASP, whose static constant erred by about 25% against measured oxides. That one was 1.6 to 1.8 times too high for five of nine films with much La or Zr, and only 0.4 to 0.6 of the four highest measured constants, those of Nb₂O₅, SrTa₂O₆, LaLuO₃ and a bismuth borate.", "electronic_dielectric_constant": 4.68, "static_dielectric_constant": 22.8, "mean_born_charges_e": {"Hf": 5.16, "O": -2.6, "Zr": 5.21}}, "notes_on_the_results": {"remarks": ["1 of the 6 melts showed Bragg peaks at first, and ended amorphous only when cooled again, faster."]}, "run_times": ["r²SCAN+rVV10 relaxation, perturbation theory with a field and Allen–Feldman sums in our DFT code (99 atoms): 583 s on 16 vCPUs (AMD EPYC)."]}